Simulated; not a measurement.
{"formula": "AgCoS2", "space_group": "P6_3/mmc", "property": "lattice thermal conductivity", "of": {"temperature_K": 600}, "method": {"name": "the phonons' Boltzmann equation with three-phonon, four-phonon and isotope scattering, and wave-like tunnelling between branches, on forces from r²SCAN", "program": "The DFT code, phono3py 4.13 and FourPhonon 1.3, with our own scripts for the force constants", "known_error": "In our tests near 300 K, some in PBEsol, crystals that were too anharmonic for this method or had imaginary modes came out at 0.3 to 4 times the measured value."}, "notes": ["Wavevectors q are in the reciprocal axes of the conventional cell.", "The remaining notes are on the crystal's structure and ground state.", "r²SCAN puts Cu's and Ag's filled d levels too high, so such a compound's gap is typically 0.6 to 1.1 eV too narrow, and can close."], "caution": "Some of these results are doubtful; see the notes after them.", "structure": {"cell": {"a": 3.348, "c": 14.136}, "sites": [["Ag", "2c", "1/3", "2/3", 0.25], ["Co", "2a", 0, 0, 0], ["S", "4f", "1/3", "2/3", 0.0813]], "relaxed_in": "r²SCAN", "starting_structure": "a calculated one from the Alexandria database"}, "values": {"conductivity_W_per_m_K": null}, "ground_state": {"method": "r²SCAN", "program": "dft", "energy_above_hull_meV_per_atom": 0, "magnetic_order": "none"}, "notes_on_the_results": {"notes": ["The conductivity isn't settled, since at 600 K the calculated widths of its phonons are on average 12.5% of their frequencies, and we trust this perturbation theory only up to 8%. Without four-phonon scattering, whose calculated rates are unsure once they are so high, the mean width would be 0.8%. The fitted force constants give no imaginary phonon.", "The solution itself came to 10.3 W/(m K), as a mean over directions. That and the figures below may be far off, and count as no values. In our tests, crystals that were too anharmonic mostly came out at 0.4 to 0.9 times their measured conductivities, but CuI at 4 times. The force constants were fitted to the forces in 78 randomly displaced supercells, with Born charges found by perturbation theory with r²SCAN.", "By direction, the solution came to 11.6 W/(m K) in the plane of a and b, and 7.61 along c.", "The heat capacity is 2.33 MJ/(m³ K). In displacements as large as classical thermal motion's, the cubic forces are 21% of the harmonic ones. The strongest bonds set that figure, which says little of a loosely held atom. Over all the modes, most of which carry little heat, the phonons' widths are on average 12.5% of their frequencies, and would be 0.8% without four-phonon scattering. Four-phonon collisions make 27% of the scattering of those that carry the heat.", "Half of the heat is carried by phonons below 115 cm⁻¹, and nine tenths below 237, in a spectrum that reaches 415. Half is carried by free paths of over 20 nm, in modes that hold 3.9% of the heat capacity. Half is carried by phonons that are faster than 3.6 km/s, and half by those that live longer than 5.7 ps. These medians follow whichever modes still carry the heat, so more scattering can raise them.", "By frequency, in steps of 50 cm⁻¹ from zero, the shares of the heat are 16, 19, 31, 16, 10 and 4%, with 4% above 300. By branch, counted from the lowest at each wavevector, the first 6 carry 7, 4, 2, 2, 12 and 12%, and the other 18 together 61%.", "These are the 8 modes with the largest shares of the heat on this mesh of 1,445 wavevectors, each with its number of equivalent wavevectors, its frequency, speed and lifetime, and their joint share: branch 1 at q = (1/17, 0, 0), ×6, 10 cm⁻¹, 1.6 km/s, 330 ps, 2.2%; branch 2 at q = (1/17, 0, 0), ×6, 20 cm⁻¹, 2.7 km/s, 92 ps, 1.7%; branch 1 at q = (1/17, 0, 1/5), ×12, 21 cm⁻¹, 2.6 km/s, 55 ps, 1.5%; branch 1 at q = (1/17, 0, 2/5), ×12, 25 cm⁻¹, 2.6 km/s, 72 ps, 1.5%; branch 6 at q = (1/17, 0, 2/5), ×12, 67 cm⁻¹, 5.7 km/s, 15 ps, 1.4%; branch 3 at q = (1/17, 0, 0), ×6, 32 cm⁻¹, 3.5 km/s, 46 ps, 1.4%; branch 4 at q = (1/17, 0, 1/5), ×12, 39 cm⁻¹, 5.0 km/s, 14 ps, 1.3%; branch 10 at q = (2/17, 1/17, 2/5), ×24, 132 cm⁻¹, 5.8 km/s, 6.2 ps, 1.1%. The modes nearest Γ also stand for the longer waves that the mesh misses, so their shares, and those of the lowest frequencies, depend on the mesh. The four-phonon rates are sampled at random, so the lifetime and share of a mode that is scattered mostly that way can be far off.", "It would be 83% higher without four-phonon scattering, 1% higher with one isotope of each element, and 1% lower by relaxation times, which treat every collision as resisting the flow. The rise without four-phonon scattering is more than those collisions' share suggests, partly since it rests on modes with little other scattering, which are sampled coarsely. Tunnelling between modes gives 1% of it, or 0.13 W/(m K), which is left out of the shares of the heat above. Our own correction for the longest sound waves, which phono3py's mesh samples poorly, gives 5% of the conductivity. In grains of 100 nm, whose walls scatter every phonon, it is 7.79 W/(m K), or 76% as much. Of the heat in those grains, tunnelling aside, half is carried below 132 cm⁻¹ and nine tenths below 249, and the lowest three branches carry 5%. With tunnelling, the conductivity within such a grain is 9.07 W/(m K) along a, 9.07 along b and 5.24 along c.", "By the fitted force constants, the lowest optical mode at Γ is 28 cm⁻¹, moving the atoms mostly perpendicular to c, with 51% of its kinetic energy on S and 49% on Co; and the lowest mode of the waves that double the cell, at A, is 17 cm⁻¹, moving the atoms mostly perpendicular to c, with 34% of its kinetic energy on Ag, 34% on S and 32% on Co. Under 40 cm⁻¹ the fit can be off by tens of cm⁻¹, and can hide a weak instability. A mode can be low because its atoms are heavy, so these shares needn't show which atom is held most loosely.", "At 600 K its phonons are strongly damped. Heat then also shifts their frequencies, which is left out, and can change the value by a third or more. The crystal is taken as perfectly ordered, and any mixing of its elements on one kind of site, as in a solid solution, would usually lower the conductivity, and greatly if their masses differ widely.", "A separate calculation of its harmonic spectrum, by frozen waves, found no imaginary mode at its own wavevectors."]}, "run_times": {"this_property": ["Drawing of randomly displaced supercells: 1 s on 4 vCPUs (AMD EPYC).", "r²SCAN single point, 62 runs: from 8 s (32 atoms, 18 k-points) to 20 s (40 atoms, 20 k-points) on 16 vCPUs (AMD EPYC), summing to 13 min.", "r²SCAN single point, 20 runs: from 14 s (24 atoms, 18 k-points) to 30 s (32 atoms, 15 k-points) on 4 vCPUs (AMD EPYC), summing to 6.4 min.", "r²SCAN DFPT permittivity and Born charges with their ground state (8 atoms, 243 k-points, further k-points of its own for the field's response): 20 s on 16 vCPUs (AMD EPYC).", "phono3py and FourPhonon, phonon Boltzmann transport with three-phonon scattering and randomly sampled four-phonon processes, after a fit of force constants to given forces (8 atoms, 1,445 three-phonon q-points): 3.6 min on 16 vCPUs (Intel Xeon).", "Together these used 4.9 vCPU-hours."]}}